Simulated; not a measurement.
{"formula": "MgSe2O5", "space_group": "Pbcn", "property": "point defect", "of": {"defect": "Cl on O's site", "site": ["O", "4c", 0, 0.4315, 0.25]}, "method": {"name": "r²SCAN supercell at one k-point, searched from several starting structures in PBEsol, corrected for its size, and set against HSE06's band edges", "program": "VASP 6.6.1, with our DFT code for the band edges and the permittivity, and pydefect 0.10.1 for the correction", "known_error": "Twenty donors' levels were 0.15 eV from measured ones on average, but the seven deeper than 0.1 eV were 0.4 off and the worst 1.4; formation energies were 0.5 eV off for Schottky and Frenkel pairs, nearly all in halides, and a like calculation of neutral oxygen vacancies was 0.8 eV off."}, "notes": ["Cl₂ and O₂ are taken as no richer than at 1000 K and 1 bar, and all else is at 0 K.", "The remaining notes are on the crystal's structure and ground state.", "The gap in r²SCAN is typically 20 to 30% too narrow, by our tests."], "caution": "Some of these results are doubtful; see the notes after them.", "structure": {"cell": {"a": 6.825, "b": 10.39, "c": 6.044}, "sites": [["Mg", "4c", 0, 0.0601, 0.25], ["Se", "8d", 0.1329, 0.3456, 0.0304], ["O", "4c", 0, 0.4315, 0.25], ["O", "8d", 0.1576, 0.0679, 0.5477], ["O", "8d", 0.1912, 0.2086, 0.1572]], "relaxed_in": "r²SCAN", "starting_structure": "a calculated one from the Materials Project"}, "values": {"host_band_gap_eV": 4.4, "stable_charges": [1, 0, -1], "further_charges_may_be_stable": true, "transition_levels": [{"charges": "+1/0", "above_valence_band_eV": 2.47, "below_conduction_band_eV": 1.93}, {"charges": "0/-1", "above_valence_band_eV": 2.56, "below_conduction_band_eV": 1.84}], "formation_energy_with_fermi_level_at_valence_band_top_eV": {"+1": 0.27, "0": 2.74, "-1": 5.3}, "formation_energy_with_fermi_level_in_mid_gap_eV": 2.47, "growth_for_these_energies": {"favours_the_defect": "most", "chemical_potentials_from_elements_at_0_K_eV": {"Cl": -1.2, "O": -1.18}, "in_equilibrium_with": ["Cl₂ gas at 1000 K and 1 bar", "elemental Se", "solid MgSeO₃ (structure by analogy)"]}, "unpaired_electrons": {"+1": 0, "0": 1, "-1": 0}, "capture_of_a_carrier": {"charge_before": 0, "captures": "hole", "zero_phonon_line_eV": 2.47, "relaxation_energy_eV": 1.93, "mean_phonon_energy_meV": 33, "huang_rhys_factor": 58.0, "classical_barrier_to_nonradiative_capture_eV": 0.04, "emission_peak_if_radiative_eV": null, "emission_width_at_300_K_eV": null}}, "ground_state": {"method": "r²SCAN", "program": "our DFT code", "energy_above_hull_meV_per_atom": 0, "magnetic_order": "none"}, "notes_on_the_results": {"notes": ["Charges from +1 to −3 were calculated, in a supercell of 128 atoms whose images lie 12.4 Å apart. There, at one mean-value k-point, away from Γ, VASP relaxed 22 defect structures with PBEsol, and then, with r²SCAN, the best at each charge that the defect held. A relaxation stops, often at its first step in the second functional, once it is predicted to gain under 4 meV more in the first or 8 meV in the second, and that gain is counted. One that runs out of steps may have up to 50 meV left. The size correction (after Kumagai and Oba) uses a static permittivity of 6.8 to 11.4 by axis. Of three sites it is on the one that is lowest at a charge of +1, by 0.06 and 0.47 eV in PBEsol. Its other charges were started only there, and on another site its levels may differ.", "Aligned by the mean electrostatic potential, HSE06's valence-band top lies 0.53 eV below r²SCAN's, and its conduction-band bottom 0.37 eV above r²SCAN's, whose gap is 3.50 eV with the supercell's settings. Unless it is said below, a deep level stays put while those edges move, so its depth changes by that edge's shift.", "At a charge of +1, it has 4 Se at 2.43 to 2.93 Å and 2 O at 2.86 Å, where O had 4 Se at 1.84 to 3.01 Å and 2 O at 2.64 Å, and lies 0.3 Å off the site. At a charge of 0, with one unpaired electron and 51% of the atoms' spin on one Se, it has 1 Se at 2.28 Å, where O had 2 Se at 1.84 Å (of which 1 Se is now 2.86 Å away), and lies 0.3 Å off the site, and one Se atom has moved 0.9 Å away from the defect's site. At a charge of −1, it has 1 Se at 2.23 Å, where O had 2 Se at 1.84 Å (of which 1 Se is now 3.00 Å away), and lies 0.3 Å off the site, and one Se atom has moved 1.2 Å away from the defect's site. At a charge of −3, it has 3 Se at 2.47 to 2.96 Å, 1 Mg at 2.73 Å and 4 O at 2.80 to 2.96 Å, where O had 3 Se at 1.84 to 3.01 Å and 1 O at 2.64 Å (of which 1 Se is now 3.15 Å away), and lies 1.0 Å off the site, and one Se atom has moved 1.0 Å away from the defect's site.", "At a charge of 0 the defect can capture a hole from the valence-band top, which frees 2.47 eV. The atoms then move, by 7.7 amu^½ Å in mass-weighted distance, and give 1.93 eV to phonons, so the emission peaks at 0.54 eV. Of that relaxation, 0.26 eV is the correction for the cell's size, mostly for the ions' polarisation beyond it. The motion and its forces are only those within the cell. By the forces that set off that motion, the phonons' mean energy is 33 meV, and so the Huang–Rhys factor is 58. That makes the band 0.60 eV wide at half its height in the cold, and 0.79 eV at 300 K. The two states' parabolas cross 0.04 eV up, which is the classical barrier to capture without light. Any error in HSE06's gap passes into these energies. Stiff modes rule the phonons' mean energy, so the Huang–Rhys factor is a lower bound. By these energies so much of what the capture frees goes to phonons that it would hardly give light, so its peak and width are only for information. In our tests in GaN, this method's emission peaks were 0.15 to 0.9 eV too low.", "At a charge of −3, but for the move of the conduction-band bottom to HSE06's, electrons are bound hardly more deeply than in the perfect crystal, if at all, and may lie on the host. So that charge isn't counted. Whether a charge more negative than −1 is stable isn't known, since that turns on an energy that this method can't give.", "These numbers aren't settled, and are only for information. With the Fermi level at the valence-band top, the formation energy came out at 9.17 eV at a charge of −2 and 12.82 eV at −3. Counted from the valence-band top, the runs put the level (−1/−3) at 3.76 eV.", "The charge 0 is stable by only 0.05 eV, which is within this method's error, so it may not be stable at all. Only the nearest neighbours are listed, so longer bonds may be left out. HSE06 often makes so wide a gap too narrow, by a few tenths of an eV or, in the widest, by over 2 eV, so levels may lie further from one edge or both than is given, and one just inside the true gap may be missed. The edges' error also passes into the formation energies of charged states, and of those with a shallow or localised carrier."]}, "run_times": {"this_property": ["Our DFT code, r²SCAN single point (32 atoms, 24 k-points): 16 s on 4 vCPUs (AMD EPYC).", "Our DFT code, HSE06 single point with band energies (32 atoms, 18 k-points, bands at 1 k-point): 92 s on 16 vCPUs (AMD EPYC).", "Our DFT code, r²SCAN single point with band energies (32 atoms, 75 k-points, bands at 4 k-points): 11 s on 16 vCPUs (AMD EPYC).", "Our DFT code, r²SCAN DFPT Γ-point phonons, permittivity and Born charges with their ground state (32 atoms, 24 k-points, further k-points of its own for the field's response): 2.1 min on 16 vCPUs (AMD EPYC).", "pydefect, finite-size charge corrections, 25 runs: 2 to 3 s each on 4 vCPUs (AMD EPYC), summing to 60 s.", "Its runs, timed or not, include those on the perfect crystal, and any on an element, but not those behind its hull of competing phases."]}}